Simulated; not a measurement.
{"formula": "NdScO3", "space_group": "Pnma", "property": "Seebeck coefficient against doping and temperature", "of": {"carriers": "electrons"}, "method": {"name": "Boltzmann equation at a constant relaxation time, on HSE06's bands without spin–orbit coupling, as our own script fitted them to its levels and r²SCAN's", "program": "Our DFT code and BoltzTraP2 26.3.1", "known_error": "In our only tests with gaps over 1 eV in r²SCAN, on three oxides and TiCoSb, whose gaps reach 2.2 eV, it fell short of all 14 measured coefficients, typically by a third. Those tests were with spin–orbit coupling."}, "notes": ["BoltzTraP2 interpolated the bands from 154 k-points that symmetry leaves distinct, and misses further points near the edges by about 2 meV.", "Each mass is that of one parabolic band with as many electrons and the same conductivity or Seebeck coefficient.", "The values without an axis are for grains of all orientations side by side.", "While one sign of carrier conducts, the coefficient depends on how the relaxation time changes with energy, and not on its length. The second set of values has scattering in proportion to the density of states, which in doped crystals missed measurements by more, nearly always falling short, and sometimes had the wrong sign.", "Doping only moves the Fermi level in the static crystal's bands, which is crude at 10²¹ per cm³. Phonon drag and polarons are left out, and whether the crystal can be so doped or so heated isn't calculated.", "The remaining notes are on the crystal's structure and ground state.", "Nd is calculated as trivalent, with its 4f electrons held in the core, so their moment and levels are left out. Its PAW file is pslibrary's, regenerated with an added f projector that was set by agreement with VASP.", "The gap in r²SCAN is usually too narrow, but the 4f levels that are left out, above all Pr's and Tb's, can really lie inside a wide gap, and make the real one narrower still."], "caution": "Some of these results are doubtful; see the notes after them.", "values": {"net_doping_per_cm3": [1e+18, 1e+19, 1e+20, 1e+21], "seebeck_coefficient_microvolt_per_K": {"300 K": [-683, -485, -291, -131], "600 K": [-778, -580, -382, -192], "900 K": [-816, -617, -419, -222]}, "seebeck_coefficient_with_scattering_by_density_of_states_microvolt_per_K": {"300 K": [-616, -418, -224, -72], "600 K": [-716, -518, -322, -145], "900 K": [-770, -572, -374, -185]}, "seebeck_coefficient_by_axis_microvolt_per_K": {"a": {"300 K": [-715, -517, -323, -156], "600 K": [-805, -607, -409, -213], "900 K": [-833, -634, -436, -236]}, "b": {"300 K": [-660, -462, -268, -108], "600 K": [-752, -554, -357, -170], "900 K": [-794, -595, -397, -202]}, "c": {"300 K": [-700, -502, -305, -135], "600 K": [-784, -585, -387, -194], "900 K": [-822, -623, -425, -228]}}, "conductivity_over_relaxation_time_1e18_per_ohm_m_s": {"300 K": [0.014, 0.14, 1.4, 14], "600 K": [0.013, 0.13, 1.3, 13], "900 K": [0.012, 0.12, 1.2, 11]}, "conductivity_over_relaxation_time_by_axis_1e18_per_ohm_m_s": {"a": {"300 K": [0.011, 0.11, 1.2, 14], "600 K": [0.013, 0.14, 1.4, 14], "900 K": [0.013, 0.13, 1.3, 13]}, "b": {"300 K": [0.022, 0.22, 2.2, 18], "600 K": [0.017, 0.17, 1.6, 14], "900 K": [0.013, 0.13, 1.3, 12]}, "c": {"300 K": [0.0097, 0.098, 1.0, 10], "600 K": [0.0098, 0.098, 0.98, 9.6], "900 K": [0.0088, 0.088, 0.88, 8.5]}}, "fermi_level_above_the_conduction_band_bottom_eV": {"300 K": [-0.14, -0.08, -0.02, 0.07], "600 K": [-0.34, -0.22, -0.1, 0.04], "900 K": [-0.56, -0.38, -0.2, -0.01]}, "conductivity_mass_in_electron_masses": {"300 K": [2.0, 2.0, 2.0, 2.0], "600 K": [2.1, 2.1, 2.1, 2.2], "900 K": [2.4, 2.4, 2.4, 2.5]}, "seebeck_mass_in_electron_masses": {"300 K": [4.3, 4.4, 4.4, 5.0], "600 K": [4.5, 4.5, 4.5, 4.5], "900 K": [4.0, 4.0, 4.0, 3.9]}, "highest_power_factor_over_relaxation_time_1e10_W_per_m_K2_s": {"300 K": 24, "600 K": 47, "900 K": 55}, "doping_at_that_power_factor_per_cm3": {"300 K": 1e+21, "600 K": 1e+21, "900 K": 1e+21}, "seebeck_coefficient_at_that_power_factor_microvolt_per_K": {"300 K": -131, "600 K": -192, "900 K": -222}, "gap_of_these_bands_eV": 6.15}, "structure": {"cell": {"a": 5.8, "b": 8.019, "c": 5.578}, "sites": [["Nd", "4c", 0.0565, 0.25, 0.4844], ["Sc", "4a", 0, 0, 0], ["O", "4c", 0.4603, 0.25, 0.6081], ["O", "8d", 0.2001, 0.5571, 0.699]], "relaxed_in": "r²SCAN", "starting_structure": "a measured one from the Crystallography Open Database"}, "ground_state": {"method": "r²SCAN", "program": "our DFT code", "energy_above_hull_meV_per_atom": 0, "magnetic_order_without_4f_moments": "none"}, "notes_on_the_results": {"notes": ["The bands are r²SCAN's, corrected by a fit to HSE06's own levels at 44 k-points. Near the edges the fit misses a point that is left out of it by about 7 meV, on average.", "The bands have a gap of 6.15 eV, against a gap of 4.92 eV in r²SCAN. The 4f electrons of Nd are held in the core. That leaves out their moments, which would scatter the carriers, and their levels, which may lie in the gap and trap them.", "Within 0.3 eV of their bottom, the conduction bands have minima at Γ (one valley, shared by 2 bands), at a point near k = (0, 0, 0.24) (2 valleys, 0.05 eV higher) and at the zone-boundary point k = (0, 0.5, 0.5) (one valley, shared by 2 bands, 0.11 eV higher). Here k is in the reciprocal axes of the conventional cell. Valleys with a barrier of under 15 meV between them count as one.", "These bands leave out spin–orbit coupling, which our DFT code can't give with the PAW files that we made to hold 4f in the core. It would change the coefficient wherever it splits or moves a band's edge, and may well split the electrons', which several bands share. In VASP's r²SCAN, the bands have a gap of 4.88 eV with it, and a gap of 4.91 eV without.", "The highest power factor is sought among the dopings of 10¹⁷ to 10²¹ per cm³ that give the coefficient the carriers' own sign, and leave the Fermi level within 0.5 eV of the gap. At 300, 600 and 900 K it is still rising at one of those limits."]}, "run_times": {"this_property": ["Our DFT code, r²SCAN single point with band energies, 5 runs (20 atoms, 36 k-points): from 9 s (bands at 5 k-points) to 20 s (bands at 36 k-points) on 4 vCPUs (Intel Xeon), summing to 77 s.", "Our DFT code, r²SCAN single point with band energies (20 atoms, 36 k-points, bands at 96 k-points): 23 s on 16 vCPUs (Intel Xeon).", "Gaussian-process model of a hybrid's correction to the bands, 3 runs: 2 to 3 s each on 4 vCPUs (AMD EPYC), summing to 7 s.", "Our DFT code, HSE06 single point with band energies, 2 runs (20 atoms, 24 k-points, light settings): 3.1 min (bands at 15 k-points) and 4.0 min (bands at 19 k-points) on 16 vCPUs (Intel Xeon).", "BoltzTraP2, band interpolation and Boltzmann transport (20 atoms, 23 bands, 154 irreducible k-points): 6 s on 4 vCPUs (AMD EPYC).", "BoltzTraP2, band interpolation and search for valleys (20 atoms, 23 bands, 154 irreducible k-points): 2 s on 4 vCPUs (AMD EPYC).", "Together these used 2.1 vCPU-hours."]}}